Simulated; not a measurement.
{"formula": "Cs2HgBr4", "space_group": "P2_1/c", "property": "lattice thermal conductivity", "of": {"temperature_K": 300}, "method": {"name": "the phonons' Boltzmann equation by relaxation times, with three-phonon and isotope scattering, and wave-like tunnelling between branches, on forces from r²SCAN+rVV10", "program": "The DFT code and phono3py 4.13, with our own scripts for the force constants", "known_error": "In our tests near 300 K, some in PBEsol, crystals that were too anharmonic for this method or had imaginary modes came out at 0.3 to 4 times the measured value."}, "notes": ["An element's sites are numbered in the order in which the structure lists them.", "Wavevectors q are in the reciprocal axes of the conventional cell.", "The values leave out spin–orbit coupling.", "The remaining notes are on the crystal's structure and ground state.", "The gap of a halide in r²SCAN+rVV10 is typically 25 to 35% too narrow, by our tests."], "caution": "Some of these results are doubtful; see the notes after them.", "values": {"conductivity_W_per_m_K": null}, "structure": {"cell": {"a": 7.7, "b": 10.196, "c": 15.777, "beta": 117.7}, "sites": [["Cs", "4e", 0.055, 0.0087, 0.3284], ["Cs", "4e", 0.3788, 0.1081, 0.1105], ["Hg", "4e", 0.3313, 0.7153, 0.0723], ["Br", "4e", 0.1145, 0.6632, 0.4094], ["Br", "4e", 0.2236, 0.6927, 0.6979], ["Br", "4e", 0.3162, 0.1832, 0.8691], ["Br", "4e", 0.3269, 0.0386, 0.5851]], "relaxed_in": "r²SCAN+rVV10", "starting_structure": "a measured one from the Crystallography Open Database"}, "ground_state": {"method": "r²SCAN+rVV10", "program": "dft", "energy_above_hull_meV_per_atom": 3, "magnetic_order": "none"}, "notes_on_the_results": {"notes": ["The conductivity isn't settled, since the fitted force constants give imaginary phonons, among them one of 8i cm⁻¹ at q = (1/2, 1/2, 0) (in the Brillouin zone of P2_1/c), with 47% of its kinetic energy on Br (15% on Br3 and 11% on Br1) and 45% on Cs (33% on Cs2 and 12% on Cs1), which may be the fit's error or a real instability.", "With the imaginary modes simply left out, phono3py gives 0.17 W/(m K) at 300 K, as a mean over directions, with principal values from 0.16 to 0.18. That is by relaxation times and tunnelling, and without four-phonon scattering. It may be far off, and counts as no value. In our test in DFT, five real crystals with modes of up to 110i cm⁻¹ came out at 0.3 to 1.9 times their measured conductivities.", "Its harmonic spectrum, by frozen waves, leaves it unsettled whether any mode is imaginary. The lowest came out at 7i cm⁻¹ at q = (1/2, 1/2, 0)."]}, "run_times": {"this_property": ["Drawing of randomly displaced supercells: 2 s on 4 vCPUs (AMD EPYC).", "r²SCAN+rVV10 single point, 74 runs: from 8 s (84 atoms, 1 k-point) to 44 s (140 atoms, 1 k-point) on 16 vCPUs, summing to 27 min.", "r²SCAN DFPT permittivity and Born charges with their ground state (28 atoms, 18 k-points, further k-points of its own for the field's response): 57 s on 16 vCPUs (AMD EPYC).", "phono3py, harmonic phonons, after a fit of force constants to given forces (28 atoms, 189 q-points): 4.4 min on 16 vCPUs (AMD EPYC).", "phono3py, phonon Boltzmann transport by relaxation times with three-phonon scattering, after a fit of force constants to given forces (28 atoms, 189 q-points): 6.9 min on 16 vCPUs (AMD EPYC).", "Together these used 10 vCPU-hours."]}}